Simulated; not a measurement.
{"formula": "KNi2Se3", "space_group": "R-3m", "property": "band gap", "method": {"name": "HSE06, without phonons or spin–orbit coupling, but for the values that name the coupling", "program": "dft", "known_error": "In our tests on eight compounds of Cr, Fe, Co or Ni without moments, HSE06's gap was always wider than the measured one, by 0.5 to 2.3 eV, about as much as it lay above plain r²SCAN's."}, "notes": ["HSE06's band edges were sought on its k-mesh, at points where the ground state's bands lie at or near their edges, and where its own levels pointed to a narrower gap. So a place that symmetry doesn't fix is usually taken from those bands, and is only rough.", "Coordinates of k are in the reciprocal axes of the conventional cell."], "structure": {"cell": {"a": 6.968, "c": 19.649}, "sites": [["K", "6c", 0, 0, 0.1986], ["Ni", "3a", 0, 0, 0], ["Ni", "9e", 0.5, 0, 0], ["Se", "18h", 0.1621, 0.8379, 0.6058]], "relaxed_in": "r²SCAN", "starting_structure": "a calculated one, made by putting other elements into a structure from the Materials Project or the Crystallography Open Database and relaxing it with the learned potential PET-OMat"}, "values": {"band_gap_eV": 1.02, "gap_type": "indirect", "valence_top_at": "near k = (0.25, 0.25, 0)", "conduction_bottom_at": "zone-boundary point k = (0, 0.5, 1)", "least_direct_gap_eV": 1.06, "least_direct_gap_at": "zone-boundary point k = (0, 0.5, 1)", "band_gap_with_spin_orbit_eV": 0.97}, "ground_state": {"method": "r²SCAN", "program": "dft", "energy_above_hull_meV_per_atom": 4, "band_gap_eV": 0.51, "magnetic_order": "none"}, "notes_on_the_results": {"notes": ["The gap with spin–orbit coupling is HSE06's, less the 0.05 eV that the coupling takes from the gap in r²SCAN on this structure."]}, "run_times": {"this_property": ["HSE06 single point with band energies (12 atoms, 4×4×4 k-mesh, bands at 1 k-point): 33 s on 16 vCPUs (Intel Xeon).", "r²SCAN+SOC single point with band energies (12 atoms, 4×4×4 k-mesh, with a search for the band edges over many further k-points): 30 s on 16 vCPUs (Intel Xeon).", "Together these used 17 vCPU-minutes.", "Of these, the runs added for a study of the band edges with spin–orbit coupling (methods run: r²SCAN+SOC) used 8.0 vCPU-minutes.", "A calculation may also rest on runs that weren't added for it."]}}